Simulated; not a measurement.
{"formula": "Rb2GeTeO6", "space_group": "R3", "property": "refractive index and optical absorption", "method": {"name": "r²SCAN by independent particles, moved to HSE06's gap, without excitons, local fields, phonons or spin–orbit coupling", "program": "dft", "known_error": "In our tests on 54 crystals with direct gaps over 1.2 eV, it missed the refractive index measured below the gap by 3% on average, while Abbe numbers were about a quarter too high, and absorption near the edge was often only half the measured."}, "notes": ["If p, d or f levels of Te form a band edge, spin–orbit coupling mixes them, which can brighten a weak or forbidden transition, though not one that parity forbids.", "The remaining notes are on the crystal's structure and ground state.", "The gap in r²SCAN is typically 20 to 30% too narrow, by our tests."], "values": {"refractive_index_at_long_wavelengths": 1.76, "electronic_permittivity": 3.08, "refractive_index_at_589_nm": 1.78, "refractive_index_at_589_nm_by_polarisation": {"across c": 1.79, "along c": 1.76}, "birefringence_at_long_wavelengths": 0.032, "birefringence_at_589_nm": 0.036, "abbe_number": 44, "onset_of_direct_absorption_at_1_per_μm_eV": 5.16, "onset_above_band_gap_eV": 0.58, "onset_of_direct_absorption_at_10_per_μm_eV": 5.47, "direct_absorption_at_589_nm_per_μm": 0, "efficiency_of_an_ideal_solar_cell_0.5_μm_thick_by_direct_absorption_percent": 0.0}, "structure": {"cell": {"a": 5.23, "c": 19.614}, "sites": [["Rb", "3a", 0, 0, 0], ["Rb", "3a", 0, 0, 0.2769], ["Ge", "3a", 0, 0, 0.4727], ["Te", "3a", 0, 0, 0.8037], ["O", "9b", 0.0011, 0.5979, 0.1943], ["O", "9b", 0.0052, 0.4056, 0.0817]], "relaxed_in": "r²SCAN", "starting_structure": "a calculated one, made by putting other elements into a structure from the Materials Project or the Crystallography Open Database and relaxing it with the learned potential PET-OMat"}, "ground_state": {"method": "r²SCAN", "program": "dft", "energy_above_hull_meV_per_atom": 29, "magnetic_order": "none"}, "notes_on_the_results": {"notes": ["Every transition is moved up by 1.08 eV, which makes the least direct gap 4.76 eV, as in HSE06. The band gap in HSE06 is 4.58 eV, and without phonons nothing is absorbed between the two.", "The transition across r²SCAN's least direct gap, at Γ, is weak: its Kane energy 2|p|²/m is 0.02 eV, as a mean over polarisations (0.03 across c and 0.00 along c). That is summed over the 2 transitions within about 0.03 eV of the lowest. The first transition at that point whose mean Kane energy is 1 eV or more lies 0.51 eV higher.", "Direct absorption that is under 1 per μm, but can still matter in a thick piece, begins at the least direct gap of 4.76 eV.", "The polarisations' onsets lie close together: their spread, from where one reaches 1 per μm to where all do, is 0.07 eV.", "Up to 12 eV, the mean ε₂, smoothed by 0.1 eV, has peaks of 1.9 at 6.2 eV, 2.1 at 8.5 eV, 4.3 at 10.3 eV and 4.9 at 11.1 eV.", "The onsets share the error of HSE06's gap. In our tests on crystals other than halides to which it gave 4 to 6 eV, HSE06 missed 14 measured band gaps by 0.4 eV on average, nearly always too narrow, and 28 edges of absorption by as much, either way."]}, "run_times": {"this_property": ["HSE06 single point with band energies (10 atoms, 36 k-points, bands at 3 k-points): 12 s on 16 vCPUs (AMD EPYC).", "r²SCAN single point with independent-particle optics (10 atoms, 128 k-points, 75 bands, k·p interpolation between the k-points): 16 s on 4 vCPUs (AMD EPYC).", "r²SCAN single point with independent-particle optics (10 atoms, 128 k-points, 1 k-point for the optics, 19 empty bands): 8 s on 4 vCPUs (AMD EPYC).", "Together these used 4.8 vCPU-minutes."]}}